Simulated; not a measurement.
{"formula": "Y3Zn8Ga3", "space_group": "Immm", "property": "electric field gradients and quadrupole couplings", "method": {"name": "r²SCAN", "program": "dft", "known_error": "In our tests on 74 crystals, 83 quadrupole couplings of various elements lay typically 10% from the measured ones, and within 25% four times in five, though small ones can be far off."}, "notes": ["The gradients are for atoms at rest. Vzz is the tensor's principal value of largest size. A coupling is the size of eQVzz/h, for the isotope's tabulated quadrupole moment Q (Stone, IAEA, INDC(NDS)-0833, 2021). A site's number counts its element's sites in the structure's order."], "caution": "Some of these results are doubtful; see the notes after them.", "structure": {"cell": {"a": 4.201, "b": 9.568, "c": 12.381}, "sites": [["Y", "2a", 0, 0, 0], ["Y", "4i", 0, 0, 0.3125], ["Zn", "8l", 0, 0.2716, 0.1428], ["Zn", "8l", 0, 0.3705, 0.3361], ["Ga", "2d", 0.5, 0, 0.5], ["Ga", "4h", 0, 0.2165, 0.5]], "relaxed_in": "r²SCAN", "starting_structure": "a calculated one from the Alexandria database"}, "values": {"sites": {"Y1": {"Vzz_1e21_V_per_m2": -4.3, "asymmetry": 0.37}, "Y2": {"Vzz_1e21_V_per_m2": 2.42, "asymmetry": 0.96}, "Zn1": {"Vzz_1e21_V_per_m2": 3.62, "asymmetry": 0.96, "isotope": "67Zn", "quadrupole_coupling_size_MHz": 10.7, "highest_NQR_line_MHz": 2.85}, "Zn2": {"Vzz_1e21_V_per_m2": 1.64, "asymmetry": 0.06, "isotope": "67Zn", "quadrupole_coupling_size_MHz": 4.85, "highest_NQR_line_MHz": 1.45}, "Ga1": {"Vzz_1e21_V_per_m2": -6.25, "asymmetry": 0.5, "Vzz_axis": "along c", "isotope": "69Ga", "quadrupole_coupling_size_MHz": 25.8, "highest_NQR_line_MHz": 13.4}, "Ga2": {"Vzz_1e21_V_per_m2": 4.72, "asymmetry": 0.69, "Vzz_axis": "along a", "isotope": "69Ga", "quadrupole_coupling_size_MHz": 19.5, "highest_NQR_line_MHz": 10.5}}}, "ground_state": {"method": "r²SCAN", "program": "dft", "energy_above_hull_meV_per_atom": 54, "magnetic_order": "none"}, "notes_on_the_results": {"notes": ["By Löwdin's projections, Ga1's p orbital along the axis of Vzz holds 1.04 electrons, and the two across it 0.73 each on average; Ga2's p orbital along the axis of Vzz holds 0.97 electrons, and the two across it 1.08 each on average. These counts move charge from anions to cations, so they compare only between sites with like neighbours, and to about 0.03 electron. In our tests such counts followed large changes of a gradient, but not always those of about 10%.", "At Y1, Y2, Zn1 and Zn2, a coarser mesh of k-points may change the gradient by up to a quarter, or by 0.04 × 10²¹ V/m² where it is small.", "Where the asymmetry is near 1, Vzz's sign and axis say little."]}, "run_times": {"this_property": ["r²SCAN single point with electric field gradients, 2 runs (14 atoms): 14 s (400 k-points) and 25 s (768 k-points) on 16 vCPUs (AMD EPYC).", "r²SCAN single point (14 atoms, 400 k-points): 17 s on 16 vCPUs (AMD EPYC).", "Together these used 15 vCPU-minutes."]}}